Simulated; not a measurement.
{"property": "binding of a point defect to a dislocation", "host": "GaP", "host_structure": "zinc-blende", "dislocation": "perfect 60° dislocation", "burgers_vector": "1/2⟨110⟩, 3.86 Å long", "line": "⟨110⟩", "glide_plane": "{111}", "core": "Ga core", "form": "glide set, with a 5/7 ring and a single period (rings as seen along the line)", "defect": "interstitial H", "series": ["Interstitials at the perfect 60° dislocation (Ga core) in GaP, by defect", "Interstitial H at the dislocations of GaP, by dislocation"], "definition": "The defect's energy in the perfect crystal less that at its best place found at the core, each over the same cell without it, so that a positive value means attraction. The defect is defined by the atoms added and removed, and may take any shape. The main value has the Fermi level at the middle of each method's own gap, and on each side the charge that HSE06 makes stable there, among those found. The cores' own bands keep their filling.", "cell": "A periodic cell of 576 atoms, 15.4 Å long along the line, has two straight dislocations of opposite sign. Each lies 19 Å from the nearest other, and the cell was strained to cancel its mean stress, except along the line. They were begun undissociated, and the cell is too small for widely split partials. The two cores are chemically unlike, and can carry opposite charges, which shifts each one's electrostatic potential. One dislocation takes the defect.", "method": "Plane-wave PAW DFT in our DFT code, at 0 K, with no vibrations or spin–orbit coupling. Every run has a cutoff of 330 eV (the middle of its fade, and below the program's default for many elements) and Gaussian smearing of 0.01 eV. r²SCAN relaxed the structures, at its own lattice. The values in HSE06 and a dielectric-dependent r²SCAN hybrid (10.7% exact exchange, which is 1/ε∞ in r²SCAN) are single points on those. Each supercell's energy follows our DFT code's search for lower electronic states, magnetic ones included. The reference is a perfect supercell of 576 atoms with the same length along the line. Forces are under 0.02 eV/Å, at the k-point (¼, ¼, ¼). Charged cells have Kumagai and Oba's correction, with r²SCAN's static permittivity (a mean of 11.4), and the two cells are aligned by the potential at the atoms farthest from the cores. A charge counts only where our own test finds its carriers bound to the defect, and not spread through the cell or along a core. A carrier that only a hybrid's own relaxation would trap is missed.", "search": "At the core the learned potential PET-MAD made 96 relaxations, from unlike hollows and other places and from random leaps. At each charge of the main search another learned potential relaxed 76 starts. DFT relaxed 30 structures: the lowest of those, and at other charges its own lowest and some with a bond opened. The perfect crystal was searched likewise, with 10 in DFT.", "known_errors": "This kind of calculation missed its small check against measurements. In Si, r²SCAN binds neutral O 44% and neutral B 90% more strongly than measured, and neutral Au 53% more weakly, though measurements average over sites. A weaker check of sites, mostly against images of nitride alloys, passed with 9 of 10: in eight cases in GaN, AlN and diamond (four from one experiment) r²SCAN puts the solute on the observed side of the core, as its size alone would, and in GaN it picks the dislocation that gathers more Al, but not the one that gathers more Mg. Binding energies in other hosts, and the charge levels, are unchecked. In 15 repeats, a cell with 1.8 times the atoms changed r²SCAN's binding by 0.025 eV (3%) on average, and by up to 0.08 eV (20%) for a charged dopant in GaAs. In 5, a longer line changed it by 0.016 eV (1%) on average. In 29 random cases, two searches from different seeds, one twice as wide and neither with exchanges of atoms, gave main values within 0.05 eV in 25. For a vacancy and an interstitial in SiC they differed by 0.6 and 0.7 eV (19 and 66%). In 6 cases the energy at some charge differed by over 0.1 eV, so the other charges and the levels are less sure. On 67 bindings in 14 semiconductors, r²SCAN in VASP differed by 0.024 eV (2%) on average, and at most by 0.18 eV (43%), for Cu in InP. That leaves out five in which VASP ended in another spin state, and those in which it gave no value. In 58 tests of r²SCAN, PBEsol and RPBE on small cells, these settings gave forces within 0.5% of those at 600 eV with the default cores.", "doubts": ["A charged defect's binding here includes the electrostatic potential of a charged line, which depends on the distance to the other core, and in a real crystal on its screening."], "charge": {"at_the_core": -1, "in_the_perfect_crystal": 1}, "binding_energy_eV": {"r²SCAN": 1.72, "HSE06": 1.49, "dielectric-dependent r²SCAN hybrid": 1.66}, "agreement": "All find attraction. They span 0.23 eV, or 14% of their mean size.", "by_charge": {"+3": {"r²SCAN at the core": "leaves holes in a band", "r²SCAN in the perfect crystal": "not calculated"}, "+1": {"r²SCAN at the core": "1 P at 1.43 Å, 0.0 μB", "r²SCAN in the perfect crystal": "1 P at 1.42 Å, 0.0 μB", "binding_eV": {"r²SCAN": 0.7, "HSE06": 0.71}}, "0": {"r²SCAN at the core": "2 Ga at 1.68–1.73 Å, 1.0 μB", "r²SCAN in the perfect crystal": "1 P at 1.50 Å, 1.0 μB", "binding_eV": {"r²SCAN": 1.56}}, "−1": {"r²SCAN at the core": "2 Ga at 1.66–1.80 Å, 0.0 μB", "r²SCAN in the perfect crystal": "1 Ga at 1.72 Å, 0.0 μB", "binding_eV": {"r²SCAN": 1.93, "HSE06": 1.86}}, "−2": {"r²SCAN at the core": "2 Ga at 1.66–1.80 Å, 1.0 μB, but not stable while the clean core is neutral, so the core itself may hold these carriers", "r²SCAN in the perfect crystal": "not calculated"}, "−3": {"r²SCAN at the core": "2 Ga at 1.66–1.80 Å, 0.0 μB, but not stable while the clean core is neutral, so the core itself may hold these carriers", "r²SCAN in the perfect crystal": "not calculated"}}, "charge_levels": {"about": "Transitions between the charges that count, in eV above the perfect crystal's valence edge, so with no shallow, hydrogen-like ones. HSE06 has only the charges that r²SCAN makes stable, or nearly so, in or near its gap, at the core or in the crystal. The core's are given only within the window in which the clean core stays neutral, as judged by the clean array's bands and by opening or forming a bond to trap two carriers, with like trials of one. Here it's narrowed by a deeper trap, which separate runs found by relaxing a guest's charged form without the guest.", "r²SCAN": {"crystal's_gap": 1.85, "in_the_perfect_crystal": {"+1/−1": 1.03}, "window": [0.22, 1.11], "at_the_core": {"+1/−1": 0.41}, "binding_eV_with_the_Fermi_level_at_the_window's_ends": [0.7, 1.93]}, "HSE06": {"crystal's_gap": 2.23, "in_the_perfect_crystal": {"+1/−1": 1.3}, "window": [0.28, 1.47], "at_the_core": {"+1/−1": 0.73}, "binding_eV_with_the_Fermi_level_at_the_window's_ends": [0.71, 1.86]}}, "by_place": {"about": "r²SCAN's binding at each unlike place that it relaxed, with the charge +1 there and in the perfect crystal. It leaves out 1 where the defect didn't hold that charge or the other dislocation changed, which may be lower.", "columns": ["x from the core's middle (Å)", "y", "the clean site's volume (% over the crystal's)", "nearest atoms", "binding (eV)"], "rows": [[0.7, -2.7, 9.1, "1 P at 1.43 Å", 0.7], [0.6, 0.7, 5.9, "2 Ga at 1.64–1.76 Å", 0.57], [0.7, 0.6, 2.9, "2 Ga at 1.66–1.72 Å", 0.56], [-0.2, -2.8, 11.1, "1 P at 1.43 Å", 0.52], [4.4, -3.0, 5.5, "1 P at 1.43 Å", 0.4], [0.0, -4.1, 9.5, "1 P at 1.43 Å", 0.39]]}, "structures_in_r²SCAN": {"about": "Of the main states. Atoms are given in Å from the guest, with z along the line, and at the core y normal to {111}. The crystal's nearest neighbours are 2.36 Å apart. An interstitial's clean site is the six nearest atoms of the clean cell. A Löwdin charge depends on its basis, and suits only a comparison of the two places.", "clean_core": {"period_ang": 3.86, "in_7.71_ang_of_line": {"rings_of_3_4_5_or_7_atoms": {"5": 2, "7": 6}, "atoms_without_their_four_usual_neighbours": {"Ga bonded to 1 Ga and 2 P": 2, "Ga bonded to 1 Ga and 3 P": 2}}, "shortest_and_longest_bonds_ang": {"Ga–P": [2.28, 2.56], "Ga–Ga": [2.41, 2.41]}, "least_and_greatest_bond_angle_deg": [93, 143]}, "at_the_core": {"ang_from_the_core's_middle": 0.7, "side": "the extra half-plane's (compressed)", "clean_site's_Voronoi_volume_percent_over_the_crystal's": 5.8, "electron's_potential_energy_at_the_clean_site_over_the_far_atoms'_eV": -0.12, "nearest_atoms": "2 Ga at 1.66–1.80 Å", "host_atoms_that_moved_over_0.3_bonds": 0, "Lowdin_charge_e": -0.1, "moment_added_to_the_cell_muB": 0.0, "charge_correction_eV": 0.07, "atoms": ["H 0.00 0.00 0.00", "Ga -0.13 0.32 1.63", "Ga -0.01 0.23 -1.79", "Ga 2.33 0.09 -1.33", "P -2.08 -0.85 1.82", "P -0.48 2.58 1.29", "P -2.00 -0.87 -2.06", "Ga -3.20 -0.08 -0.18", "P 3.12 -0.83 0.67", "Ga 2.08 0.14 2.60", "P -0.44 2.43 -2.55", "Ga -1.53 3.27 -0.64", "P 2.72 2.40 -0.94", "P -0.01 -3.80 0.23", "Ga 1.71 3.27 1.03", "Ga -1.35 -3.17 -1.77", "Ga -1.36 -3.14 2.08", "Ga 2.47 -3.14 0.50"]}, "in_the_perfect_crystal": {"nearest_atoms": "1 P at 1.42 Å", "host_atoms_that_moved_over_0.3_bonds": 0, "Lowdin_charge_e": -0.02, "moment_added_to_the_cell_muB": 0.0, "charge_correction_eV": 0.07, "atoms": ["H 0.00 0.00 0.00", "P 0.01 1.42 0.00", "Ga 0.02 -1.88 0.00", "Ga -1.14 1.93 -2.01", "Ga -1.14 1.93 2.01", "Ga 2.33 1.92 0.00", "P -2.27 -2.14 0.00", "P 1.16 -2.14 -1.98", "P 1.16 -2.14 1.98", "P -3.33 1.06 -1.93", "P -3.33 1.06 1.93", "P 0.02 1.06 -3.86", "P 0.02 1.06 3.86", "P 3.36 1.06 -1.93", "P 3.36 1.06 1.93", "Ga -3.33 -1.30 -1.96", "Ga -3.33 -1.30 1.96", "Ga -0.01 -1.30 -3.87", "Ga -0.01 -1.30 3.87", "Ga 3.38 -1.30 -1.91", "Ga 3.38 -1.30 1.92"]}}, "run_times": ["r²SCAN relaxation of the host alone in the dipole's cell, with a search for lower electronic states, in our DFT code (576 atoms): 45 s on one H100.", "a search of a defect's sites and shapes, with the learned potential PET-MAD, 2 runs (576 atoms): 707 to 1,140 s each on 16 vCPUs (AMD EPYC).", "r²SCAN relaxation of the defect in the dipole's cell, with a search for lower electronic states, in our DFT code, 30 runs (577 atoms): 45 to 370 s each on one H100.", "relaxations with a learned potential, and not DFT, 11 runs (577 atoms): 12 to 32 s each on one shared H100.", "r²SCAN relaxation of the host after the guest has left, in the dipole's cell, with a search for lower electronic states, in our DFT code, 5 runs (576 atoms): 45 to 58 s each on one H100.", "HSE06 single point of the defect in the dipole's cell, with a search for lower electronic states, in our DFT code, 6 runs (577 atoms): 89 to 96 s each on one H100.", "HSE06 single point of the host alone in the dipole's cell, with a search for lower electronic states, in our DFT code (576 atoms): 85 s on one H100.", "r²SCAN relaxation of carriers that the clean core traps, in the dipole's cell, with a search for lower electronic states, in our DFT code, 6 runs (576 atoms): 64 to 160 s each on one H100.", "HSE06 single point of carriers that the clean core traps, in the dipole's cell, with a search for lower electronic states, in our DFT code, 2 runs (576 atoms): 90 to 91 s each on one H100.", "dielectric-dependent r²SCAN hybrid single point of the defect in the dipole's cell, with a search for lower electronic states, in our DFT code (577 atoms): 125 s on one H100.", "dielectric-dependent r²SCAN hybrid single point of the host alone in the dipole's cell, with a search for lower electronic states, in our DFT code (576 atoms): 116 s on one H100.", "r²SCAN relaxation of the host alone in the perfect supercell, with a search for lower electronic states, in our DFT code (576 atoms): 35 s on one H200.", "r²SCAN relaxation of the defect in the perfect supercell, with a search for lower electronic states, in our DFT code, 10 runs (577 atoms): 42 to 92 s each on one H100.", "HSE06 single point of the defect in the perfect supercell, with a search for lower electronic states, in our DFT code, 2 runs (577 atoms): 89 to 92 s each on one H100.", "HSE06 single point of the host alone in the perfect supercell, with a search for lower electronic states, in our DFT code (576 atoms): 79 s on one H200.", "dielectric-dependent r²SCAN hybrid single point of the defect in the perfect supercell, with a search for lower electronic states, in our DFT code (577 atoms): 123 s on one H100.", "dielectric-dependent r²SCAN hybrid single point of the host alone in the perfect supercell, with a search for lower electronic states, in our DFT code (576 atoms): 112 s on one H200."]}